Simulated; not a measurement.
{"formula": "Cu2Al2Te3Se", "space_group": "C2", "property": "second-order optical susceptibility", "method": {"name": "r²SCAN perturbation theory to third order, for the electrons at low frequency with the ions held, on the structure from r²SCAN+rVV10", "program": "The DFT code, with our own scripts for the figures over directions", "known_error": "In our tests on CdTe, ZnGeP₂, GaAs and ZnO, whose gaps in r²SCAN are under 1.5 eV, the largest entries were 1.2, 1.2, 1.35 and 3.2 times those measured with infrared light (ZnO's by Zu et al., arXiv:2304.14532), and a smaller entry was far rougher."}, "notes": ["The response has local fields but no excitons, and keeps r²SCAN's own gap, which is about 1.4 eV on its k-mesh, though a mesh can miss the band edges.", "d is half of χ⁽²⁾, in Voigt's notation with x along a, y along b and z normal to both. Symmetry, and Kleinman's at low frequency, gives the entries that aren't listed, and all change sign in the inverted crystal.", "A powder's d is Kurtz and Perry's root mean square over orientations, which ignores phase matching. The largest d is a size, without its sign.", "Copper's filled 3d levels lie too high in r²SCAN, which often makes the gap far too narrow, so the electrons' response may be several times too large.", "The values leave out spin–orbit coupling.", "The remaining notes are on the crystal's structure and ground state.", "r²SCAN+rVV10 puts Cu's and Ag's filled d levels too high, so such a compound's gap is typically 0.6 to 1.1 eV too narrow, and can close."], "structure": {"cell": {"a": 13.076, "b": 5.901, "c": 5.909, "beta": 116.39}, "sites": [["Cu", "4c", 0.1195, 0, 0.8569], ["Al", "4c", 0.1204, 0.474, 0.3827], ["Te", "2a", 0, 0.7421, 0], ["Te", "4c", 0.2498, 0.7359, 0.7594], ["Se", "2b", 0, 0.236, 0.5]], "relaxed_in": "r²SCAN+rVV10", "starting_structure": "a calculated one from the Open Quantum Materials Database"}, "values": {"powder_d_pm_per_V": 21.0, "largest_d_with_pump_and_harmonic_polarised_alike_pm_per_V": 33.5, "light_polarised_for_that_d": "at θ = 44° from z and φ = 62° from x", "d_pm_per_V": {"d23": 19.3, "d14": 18.0, "d16": -12.3, "d22": 8.71}, "refractive_indices_for_light_polarised": {"at θ = 27° from z and φ = 0° from x": 2.865, "along b": 2.868, "at θ = 63° from z and φ = 180° from x": 2.884}, "miller_ratio_pm_per_V": 0.055}, "ground_state": {"method": "r²SCAN+rVV10", "program": "dft", "energy_above_hull_meV_per_atom": 13, "magnetic_order": "none"}, "notes_on_the_results": {"notes": ["Miller's ratio is the powder's d over the cube of the mean linear susceptibility. The run bounds its own numerical error at 0.03 pm/V in an entry of d."]}, "run_times": {"this_property": ["r²SCAN DFPT Raman tensors and χ⁽²⁾ with their ground state (8 atoms, 4×4×4 k-mesh, 9×9×9 k-mesh for the density and further k-points of its own for the field's response): 10 min on 16 vCPUs (AMD EPYC)."]}}